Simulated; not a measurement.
{"formula": "Y2MnSi2", "space_group": "C2/m", "property": "magnetic ground state among collinear orders", "method": {"name": "r²SCAN", "program": "dft", "known_error": "On metals of V to Ni other than oxides and halides in our tests, it told rightly whether a magnet has a net moment or is an antiferromagnet in 82 of 96, made strong magnets' net moments 14% too large on average, and gave moments to 13 of 22 that have no magnetic order. Its competing phases and elements may have used one too. Put on one zero, their energies agreed within 0.13 meV per atom in nine of ten, but about one magnetic run in fifty ended in another state."}, "notes": ["The moments are spins alone, and a site's is that within a sphere whose radius is about 0.4 of its atom's shortest bond.", "A label such as Y1 counts that element's sites, in the structure's order.", "Plain r²SCAN's moments in the antiferromagnetic metals that we tested were about right where the measured ones are large, but 1 to 2 μB too high where those are about 2 μB or less. Plain r²SCAN also gives moments, small or large, to many metals that have no magnetic order."], "caution": "Some of these results are doubtful; see the notes after them.", "values": {"magnetic_order": "antiferromagnetic", "kind_of_order_is_decided_in_this_method": true, "net_moment_μB_per_formula_unit": 0.0, "site_moments_μB": {"Y1": [0.06, -0.06], "Y2": [0.13, -0.13], "Mn": [3.47, -3.47]}, "list_of_orders": [{"order": "the ground state's order (spins opposed in all of the Mn–Mn pairs at 3.20 Å, all at 5.22 Å and all at 6.73 Å)", "energy_meV_per_magnetic_atom": -128}, {"order": "spins opposed in all of the Mn–Mn pairs at 3.20 Å, all at 5.22 Å and none at 6.73 Å", "energy_meV_per_magnetic_atom": -79}, {"order": "spins opposed in all of the Mn–Mn pairs at 3.20 Å, none at 5.22 Å and all at 6.73 Å", "energy_meV_per_magnetic_atom": -33}, {"order": "spins opposed in none of the Mn–Mn pairs at 3.20 Å, none at 5.22 Å and all at 6.73 Å", "energy_meV_per_magnetic_atom": -5.6}, {"order": "parallel spins", "energy_meV_per_magnetic_atom": 0}]}, "structure": {"cell": {"a": 10.788, "b": 4.211, "c": 10.064, "beta": 117.93}, "sites": [["Y", "4i", 0.005, 0, 0.1777], ["Y", "4i", 0.1871, 0, 0.6068], ["Mn", "4i", 0.274, 0, 0.1305], ["Si", "4i", 0.3633, 0, 0.9367], ["Si", "4i", 0.4892, 0, 0.6154]], "relaxed_in": "r²SCAN", "starting_structure": "a calculated one, made by putting other elements into a structure from the Materials Project or the Crystallography Open Database and relaxing it with the learned potential PET-OMat"}, "ground_state": {"method": "r²SCAN", "program": "dft", "energy_above_hull_meV_per_atom": 0}, "notes_on_the_results": {"notes": ["By their coarse meshes of k-points, the list's energies can be several meV off.", "Spins are opposed in all of the Mn–Mn pairs at 3.21 Å and in none at 4.21 Å. The spins form alternating (001) layers, 2.3 to 6.6 Å apart.", "This is the lowest state found from 12 collinear starts. The list's distances and energies, per Mn, are from rougher runs with fewer k-points, on the structure relaxed from parallel spins. With the two compared states relaxed and with the full k-points, this state lies 146 meV per Mn below parallel spins. The list leaves out further states, from +5.4 up."]}}